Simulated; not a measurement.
{"step": "NH* + O* → OH* + N*", "face": "Al₃Ti(110)", "about": "Part of a network of reactions for the thermal atomic layer deposition of Al3Ti on itself. The slab was cut from the crystal at rev-vdW-DF2's lattice (a = 3.833, c = 8.610 Å), and is 8.1 Å thick, with its lowest 57% of atoms held and Al outermost. In rev-vdW-DF2 it had the lowest surface energy of 23 endings of 9 low-index faces that aren't polar, each in its smallest cell, at chemical potentials midway between those of the film's equilibria with its two neighbouring solids. In rev-vdW-DF2's tests of this slab with Cl, CO and an adatom, a finer k-mesh than the energies' moved an energy of adsorption by up to 0.03 eV (1.9%), a wider cell (where the site was the same) by 0.007 eV (0.5%), and more held layers by 0.07 eV (4.5%), where the percentages are of those energies' mean size.", "method": "Plane-wave PAW DFT in our DFT code. rev-vdW-DF2 made the structures and vibrations, from starts that learned potentials proposed, and r²SCAN+rVV10, optB88-vdW and RPBE are single points on those structures. optB88-vdW is close kin to rev-vdW-DF2, so their agreement shows little, and RPBE has no dispersion, so it binds large fragments too weakly. A star marks what is adsorbed. Each fragment is alone in its cell on a clean face, where a film that grows is crowded and rough. Energies are electronic, with no zero-point energy unless they say so. The slab is Al66Ti18, with its lowest 48 atoms held, in a cell of 1.40 nm² by 22.5 Å, with a dipole correction. Its k-mesh is 2×2 shifted for structures and 3×3 shifted for energies, which are extrapolated from a Gaussian smearing of 0.2 eV. Each energy had a search for lower electronic states. rev-vdW-DF2's also tested for a magnet, and the other methods have spin only where it found one. Wavenumbers are with the slab held still, so by the reduced mass the stretch of a bond to one of its atoms is too low, by up to about half where that atom is much the lighter. Reactants and products are each at their lowest found, and apart, from runs that aren't among those timed here. Atoms count as bonded within 1.22 times the sum of their covalent radii plus 0.1 Å, and hollows of different stacking aren't told apart.", "search": "The learned potential PET-MAD began 18 scans and 40 guesses with the bonds half made, and refined the lowest, which it also tried at 24 other places. Another learned potential climbed from 32 copies of the lowest tops. DFT tried 1 of the lowest paths, and a lower one may exist. Moves between sites and conformers are taken to be faster than the step. One calculator jumped between all these structures, which is the likely cause of any warning on its trajectory's energy.", "known_errors": ["Against 15 barriers of small molecules on Ru, Rh, Ir and NiAl, derived from measurements (three are those of functionals that match molecular beams, one of them RPBE), the mean absolute error was 0.41 eV (46% of the mean size) in rev-vdW-DF2, 0.50 (55%) in r²SCAN+rVV10, 0.35 (39%) in optB88-vdW and 0.16 (18%) in RPBE. On average rev-vdW-DF2 put the 7 from the gas 0.56 eV (77%) too low, the 5 splittings on the surface 0.29 eV (31%) too low and the 3 recombinations 0.28 eV (22%) too high. In rev-vdW-DF2, 29 differences between them of over 0.2 eV (0.87 on average) were 58% off, and 86% had the right sign. So rev-vdW-DF2 missed our pass mark (0.2 eV and 25%, with differences under 50% off and 85% right in sign). RPBE met it. Trends between faces are barely tested. No measured case had a halogen, a precursor or a large ligand, or was on Mo or a silicide.", "A random 162 steps were searched again on PET-MAD alone, about three times as hard and from another seed. In rev-vdW-DF2 its top was over 0.1 eV lower (about 14% of a typical barrier) in 24, and that much higher in 11. Only 10 of the lower ones were converged saddles that lead to the products, and those were at most 0.5 eV lower.", "As a test of the program alone, VASP made r²SCAN+rVV10 single points on the same structures for 1099 steps of smaller fragments without spin. Its barriers differed from our DFT code's by a mean 0.004 eV (0.6% of their mean size), and by at most 0.03."], "outcome": "The top is a saddle that was converged on DFT's forces, with a negative curvature along its mode. DFT relaxations from its two sides gave the structures before and after it. Those could stop at 0.05 eV/Å, so either may be a shelf and no true minimum.", "top_above_the_reactants_eV": {"rev-vdW-DF2": 1.07, "r²SCAN+rVV10": 1.14, "optB88-vdW": 1.14, "RPBE": 1.05, "range": "0.09 eV, 8% of their mean size (0.07 eV without RPBE)"}, "reaction_energy_eV": {"rev-vdW-DF2": 1.13, "r²SCAN+rVV10": 1.2, "optB88-vdW": 1.18, "RPBE": 0.99, "range": "0.21 eV, 19% of their mean size (0.07 eV without RPBE)", "signs": "agree"}, "rates": {"about": "By transition-state theory, at kT/h over the highest in free energy of the top and the two sides, with no tunnelling, diffusion or count of equivalent paths. Where two fragments meet, a constant is per site, and is to be multiplied by both coverages. The adsorbate's atoms vibrate harmonically on a rigid slab, with imaginary modes and those under 50 cm⁻¹ raised to that, which understates the entropy of what is loosely bound.", "°C": [200, 300, 400], "forward": {"rev-vdW-DF2_zero_point_change_to_the_top_eV": -0.11, "rev-vdW-DF2_prefactor_over_the_top_at_300_°C_per_s": "5.3e+12", "log10_rate_constant_per_s": {"rev-vdW-DF2": [1.3, 3.5, 5.1], "r²SCAN+rVV10": [0.6, 2.9, 4.5], "optB88-vdW": [0.8, 3.1, 4.7], "RPBE": [2.8, 4.5, 5.7], "range": [2.2, 1.6, 1.2], "range_without_RPBE": [0.7, 0.6, 0.6]}}, "backward": {"rev-vdW-DF2_zero_point_change_to_the_top_eV": -0.1, "rev-vdW-DF2_prefactor_over_the_top_at_300_°C_per_s": "2.6e+12", "log10_rate_constant_per_s": {"rev-vdW-DF2": [13.0, 13.1, 13.1], "r²SCAN+rVV10": [13.0, 13.1, 13.1], "optB88-vdW": [13.0, 13.1, 13.1], "RPBE": [13.0, 12.9, 12.8], "range": [0.0, 0.2, 0.3], "range_without_RPBE": [0.0, 0.0, 0.0]}}}, "in_rev-vdW-DF2": {"apart": {"NH*": "N to 2 Al and 1 Ti", "O*": "O to 2 Al and 1 Ti", "N*": "N to 2 Al and 1 Ti", "OH*": "O to 2 Al"}, "along_the_path": {"before": {"eV_against_the_top_on_the_structures_mesh": -1.1, "parting_N1–H2_Å": 1.02, "forming_H2–O3_Å": 2.41, "bonded": "N to 2 Al and 1 Ti; O to 2 Al and 1 Ti"}, "top": {"eV_against_the_top_on_the_structures_mesh": 0.0, "parting_N1–H2_Å": 1.51, "forming_H2–O3_Å": 1.12, "bonded": "N to 2 Al and 1 Ti; O to 2 Al"}, "after": {"eV_against_the_top_on_the_structures_mesh": -0.11, "parting_N1–H2_Å": 2.19, "forming_H2–O3_Å": 0.99, "bonded": "N to 2 Al and 1 Ti; O to 2 Al"}}, "at_the_top": {"bonds_to_the_slab_Å": {"N1–Al(s)": [1.87, 1.87], "N1–Ti(s)": [2.02], "O3–Al(s)": [1.87, 1.87]}, "own_bonds_Å": {"H2–O3": 1.12}, "bader_charge_e": -3.06, "bader_charges_e": {"N1": -2.04, "H2": 0.57, "O3": -1.59}, "work_function_eV": {"clean": 4.3, "with_it": 4.25}, "d_band_centre_of_the_bonded_atoms_when_clean_eV": 1.23, "largest_move_of_a_slab_atom_Å": 0.16, "wavenumbers_cm-1": "562i 335 394 420 458 527 779 1217 1425", "structure_Å": "N1 0.00 0.00 0.52; H2 0.00 1.43 1.02; O3 0.00 2.55 0.93; Ti(s) 0.00 1.04 -1.22; Al(s) -1.45 -1.10 0.10; Al(s) 1.45 -1.10 0.10; Al(s) 1.46 3.31 0.04; Al(s) -1.46 3.31 0.04"}}, "notes": ["In rev-vdW-DF2, r²SCAN+rVV10, optB88-vdW the top lies below the reactants or the products, so the barrier is only the rise to the higher of those."], "run_times": ["a search for a fragment's poses with the learned potential PET-MAD (86 atoms): 112 s on 16 vCPUs (AMD EPYC).", "a search for a step's saddles with the learned potential PET-MAD (87 atoms): 1,270 s on 16 vCPUs (Intel Xeon).", "rev-vdW-DF2 search for a saddle and its ends in our DFT code, with the learned potential PET-MAD choosing the steps (87 atoms): 316 s on 16 vCPUs (Intel Xeon).", "rev-vdW-DF2 relaxation of a slab in our DFT code (84 atoms): 22 s on 16 vCPUs (AMD EPYC).", "rev-vdW-DF2 single point on a slab in our DFT code, with a search for lower electronic states, 3 runs (84 to 87 atoms): 23 to 285 s each on 16 vCPUs (AMD EPYC, Intel Xeon).", "r²SCAN+rVV10 single point on a slab in our DFT code, with a search for lower electronic states, 2 runs (84 to 87 atoms): 110 to 239 s each on 16 vCPUs (AMD EPYC, Intel Xeon).", "optB88-vdW single point on a slab in our DFT code, with a search for lower electronic states, 2 runs (84 to 87 atoms): 43 to 82 s each on 16 vCPUs (AMD EPYC, Intel Xeon).", "RPBE single point on a slab in our DFT code, with a search for lower electronic states, 2 runs (84 to 87 atoms): 25 to 31 s each on 16 vCPUs (AMD EPYC).", "searches for saddles and their ends with a learned potential, and not DFT (87 atoms): 14 s on one shared H100.", "rev-vdW-DF2 force constants of an adsorbate by finite differences in our DFT code (87 atoms): 187 s on 16 vCPUs (AMD EPYC)."]}